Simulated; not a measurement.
{"formula": "Mg6PdIn", "space_group": "P4/mmm", "property": "electric field gradients and quadrupole couplings", "method": {"name": "r²SCAN", "program": "our DFT code", "known_error": "In our tests on 74 crystals, 83 quadrupole couplings of various elements lay typically 10% from the measured ones, and within 25% four times in five, though small ones can be far off."}, "notes": ["The gradients are for atoms at rest. Vzz is the tensor's principal value of largest size. A coupling is the size of eQVzz/h, for the isotope's tabulated quadrupole moment Q (Stone, IAEA, INDC(NDS)-0833, 2021). A site's number counts its element's sites in the structure's order.", "Spin–orbit coupling is left out, which can move the gradients at and beside In. In our tests it moved some heavy elements' by next to nothing, and Bi's in Bi₂Se₃ by over half.", "The gradient at Pd is what is left of large parts that cancel. In our repeats of gradients over 0.3 × 10²¹ V/m² that passed our other checks, our DFT code's and VASP's sizes differed by over a quarter at 3 of 36 sites of Pd and 12 of 55 of Pt."], "caution": "Some of these results are doubtful; see the notes after them.", "structure": {"cell": {"a": 4.34, "c": 8.518}, "sites": [["Mg", "1a", 0, 0, 0], ["Mg", "1b", 0, 0, 0.5], ["Mg", "4i", 0, 0.5, 0.2312], ["Pd", "1c", 0.5, 0.5, 0], ["In", "1d", 0.5, 0.5, 0.5]], "relaxed_in": "r²SCAN", "starting_structure": "a calculated one from the Alexandria database"}, "values": {"sites": {"Mg1": {"Vzz_1e21_V_per_m2": 0.29, "asymmetry": 0.0, "isotope": "25Mg", "quadrupole_coupling_size_MHz": 1.38, "highest_NQR_line_MHz": 0.415}, "Mg2": {"Vzz_1e21_V_per_m2": -0.17, "asymmetry": 0.0, "isotope": "25Mg", "quadrupole_coupling_size_MHz": 0.812, "highest_NQR_line_MHz": 0.243}, "Mg3": {"Vzz_1e21_V_per_m2": -0.19, "asymmetry": 0.3, "isotope": "25Mg", "quadrupole_coupling_size_MHz": 0.915, "highest_NQR_line_MHz": 0.27}, "Pd": {"Vzz_1e21_V_per_m2": -0.59, "asymmetry": 0.0, "isotope": "105Pd", "quadrupole_coupling_size_MHz": 9.41, "highest_NQR_line_MHz": 2.82}, "In": {"Vzz_1e21_V_per_m2": 3.6, "asymmetry": 0.0, "Vzz_axis": "along c", "isotope": "115In", "quadrupole_coupling_size_MHz": 67.3, "highest_NQR_line_MHz": 11.2}}}, "ground_state": {"method": "r²SCAN", "program": "our DFT code", "energy_above_hull_meV_per_atom": 45, "magnetic_order": "none"}, "notes_on_the_results": {"notes": ["By Löwdin's projections, In's p orbital along the axis of Vzz holds 1.20 electrons, and the two across it 1.23 each on average. These counts move charge from anions to cations, so they compare only between sites with like neighbours, and to about 0.03 electron. In our tests an imbalance of under 0.2 electron followed the gradient poorly.", "At Mg1, Mg2, Mg3 and Pd, a coarser mesh of k-points may change the gradient by up to a quarter, or by 0.04 × 10²¹ V/m² where it is small."]}, "run_times": {"this_property": ["Our DFT code, r²SCAN single point with electric field gradients (8 atoms, 2,560 k-points): 7 s on 16 vCPUs (AMD EPYC).", "Our DFT code, r²SCAN single point with electric field gradients (8 atoms, 1,152 k-points): 15 s on 4 vCPUs (AMD EPYC).", "Our DFT code, r²SCAN single point (8 atoms, 512 k-points): 10 s on 4 vCPUs (AMD EPYC).", "Together these used 3.5 vCPU-minutes."]}}